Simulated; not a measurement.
{"formula": "CoPtSbO6", "space_group": "P-31c", "property": "magnetic ground state among collinear orders", "method": {"name": "r²SCAN+U (U = 2.3 eV on Co)", "program": "dft", "known_error": "On oxides and halides with a U in our tests, it told rightly whether a magnet has a net moment or is an antiferromagnet in 158 of 184, missed measured ordered moments by 0.3 μB on average, and gave an order to 10 of 11 that really have none. Its competing phases and elements may have used any of our builds. Put on one zero, their energies agreed within 0.13 meV per atom in nine of ten, but about one magnetic run in fifty ended in another state."}, "notes": ["The moments are spins alone, and a site's is that within a sphere whose radius is about 0.4 of its atom's shortest bond.", "The values with spin–orbit coupling rest on a further run, with no atom moved and the spins started along c. All the others leave it out."], "caution": "Some of these results are doubtful; see the notes after them.", "values": {"magnetic_order": "ferromagnetic", "kind_of_order_is_decided_in_this_method": true, "net_moment_μB_per_formula_unit": 4.0, "magnetisation_T": 0.46, "site_moments_μB": {"Co": 2.74, "Pt": 0.21, "O": 0.14}, "spin_polarisation_at_fermi_level_percent": -90, "whole_band_gap_of_the_insulating_spin_eV": 2.8, "with_spin_orbit": {"sizes_of_spin_moments_μB": {"Co": 2.72, "Pt": 0.17}, "net_spin_moment_μB_per_formula_unit": 3.84}, "without_it_on_the_same_k_points": {"sizes_of_spin_moments_μB": {"Co": 2.74, "Pt": 0.21}, "net_spin_moment_μB_per_formula_unit": 4.0}, "list_of_orders": [{"order": "parallel spins", "energy_meV_per_magnetic_atom": 0}, {"order": "spins opposed in none of the Co–Co pairs at 4.32 Å and 2/3 at 5.18 Å", "energy_meV_per_magnetic_atom": 5.7}, {"order": "spins opposed in all of the Co–Co pairs at 4.32 Å and 2/3 at 5.18 Å", "energy_meV_per_magnetic_atom": 29}, {"order": "spins opposed in all of the Co–Co pairs at 4.32 Å and none at 5.18 Å", "energy_meV_per_magnetic_atom": 30}]}, "structure": {"cell": {"a": 5.178, "c": 8.638}, "sites": [["Co", "2b", 0, 0, 0], ["Pt", "2c", "1/3", "2/3", 0.25], ["Sb", "2d", "2/3", "1/3", 0.25], ["O", "12i", 0.0011, 0.346, 0.1288]], "relaxed_in": "r²SCAN+U (U = 2.3 eV on Co)", "starting_structure": "a calculated one from the Alexandria database"}, "ground_state": {"method": "r²SCAN+U", "program": "dft", "energy_above_hull_meV_per_atom": 94}, "notes_on_the_results": {"notes": ["By their coarse meshes of k-points, the list's energies can be several meV off.", "The polarisation is averaged over about 0.1 eV, and is negative since it favours the minority spin.", "Another structure of this formula, one built by analogy with a form of PtCrSbO₆, in space group P4_2nm, lies 82 meV per atom below the crystal.", "This is the lowest state found from 14 collinear starts. The list's distances and energies, per Co, are from rougher runs with fewer k-points, on the structure relaxed from parallel spins. With the two compared states relaxed and with the full k-points, the best other state lies 4.5 meV per Co higher. The list leaves out the state without moments, which lies at +1290.", "The electrons with a U may settle in several states, and this is the lowest that a search found in this cell.", "It is a half-metal, with its gap in the majority spin. The polarisation's average reaches an edge of that gap, so the polarisation isn't a half-metal's 100% in the other spin, and the crystal may only be near one.", "The crystal comes out as a metal with its U, which suits insulators: a U favours moments, and an order of charges or orbitals that would open a gap can be missed.", "Spin–orbit coupling takes the ground state's density of states at the Fermi level from 0.34 to 0.44 per eV per atom."]}}